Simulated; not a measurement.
{"material": "amorphous Zr₀.₇Al₀.₃O₁.₈₅ on GaN", "family": "amorphous insulators on GaN and silicon carbide", "design": {"channel": "GaN", "host": "Zr", "guest": "Al", "share": 0.3, "nitrogen": 0}, "what": "one periodic stack of amorphous Zr₀.₇Al₀.₃O₁.₈₅ and GaN(0001), with two interfaces", "formula": "Al12Ga120Zr28H18N120O83", "method": "Quenched from the melt with the learned potential PET-MAD, and partly relaxed in r²SCAN with the channel's inner planes held. The barriers use this stack's line-up, HSE06 edges for the channel, and dielectric-dependent PBE0 edges for the vibrating glass. The channel is two mirrored halves, whose backs are capped with hydrogen and face each other across a gap.", "check_against_measurements": {"summary": "Barriers for holes were compared with 18 photoemission values from three groups, mostly of simple oxides on GaN. A change of insulator within one group's values was 0.63 eV off, against 1.03 eV for predicting no change, but among the metal oxides alone it was hardly better than predicting no change. Barriers for electrons failed the same check (1.6 eV off, no better than no change), and oxynitrides, the interface's own dipole and the other properties are unchecked.", "properties": {"barrier for holes": {"bar": "missed, with an error in a change of 0.63 eV, where 0.5 was allowed and predicting no change gives 1.03", "least_change_taken_as_resolved": "0.65 eV"}}, "failed": {"barrier for electrons": "an error in a change of 1.63 eV, against a bar of 0.50 and 1.60 for predicting no change"}}, "caveats": ["The hybrid's gaps of these glasses can miss those of real films by about 2 eV either way. Silica's is 9.9 eV against a measured 8.9 (Afanas'ev and Stesmans, 2000), and MgO's barriers on GaN are 2.3 eV for holes and 0.1 for electrons, against a measured 1.2 and 2.8 (Supardan and colleagues, 2019)."], "caution": "Some of these results are doubtful; see the notes after them.", "against_photoemission": "This very pair wasn't compared. In the check's ZrO₂ on GaN, the insulator's conduction edge over the channel's valence edge is 0.32 eV below one group's measured value, and the barrier for holes is 0.75 eV above one group's measured value. This design may miss by another amount.", "quench_ps": 13.8, "barriers_ev": {"electrons": 1.528, "holes": 1.349}, "r2scan_gap_at_one_k_point_ev": 2.359, "largest_force_left_ev_angstrom": 0.087, "structure_from_learned_potential": {"lattice_angstrom": [[9.567, 5.524, 0.0], [-9.567, 5.524, 0.0], [0.0, 0.0, 45.281]], "sites_fractional": [["Ga", 0.0006, 0.5071, 0.6194], ["Ga", 0.1705, 0.8394, 0.6196], ["Ga", 0.0056, 0.0105, 0.6194], ["Ga", 0.1685, 0.3422, 0.6206], ["Ga", 0.3354, 0.6695, 0.6205], ["Ga", 0.3373, 0.1735, 0.6208], ["Ga", 0.5096, 0.5045, 0.6206], ["Ga", 0.6693, 0.8368, 0.62], ["Ga", 0.5057, 0.0065, 0.6164], ["Ga", 0.6662, 0.3356, 0.6207], ["Ga", 0.8355, 0.6766, 0.6204], ["Ga", 0.835, 0.1729, 0.6198], ["N", 0.1706, 0.6719, 0.6059], ["N", 0.3367, 0.007, 0.6058], ["N", 0.172, 0.1767, 0.6059], ["N", 0.3394, 0.5041, 0.6073], ["N", 0.5012, 0.8345, 0.6051], ["N", 0.5024, 0.3369, 0.6054], ["N", 0.6689, 0.6719, 0.605], ["N", 0.8352, 0.0052, 0.6065], ["N", 0.6724, 0.175, 0.6042], ["N", 0.8317, 0.5062, 0.6068], ["N", 0.0032, 0.8409, 0.6054], ["N", 0.0025, 0.3389, 0.6055], ["Ga", 0.1675, 0.6674, 0.5626], ["Ga", 0.3333, 0.0012, 0.5624], ["Ga", 0.1678, 0.1683, 0.5627], ["Ga", 0.3345, 0.5003, 0.5631], ["Ga", 0.5001, 0.8326, 0.5622], ["Ga", 0.5004, 0.3337, 0.5626], ["Ga", 0.6669, 0.6671, 0.5624], ["Ga", 0.8334, 0.0005, 0.5628], ["Ga", 0.6681, 0.1686, 0.5618], ["Ga", 0.8325, 0.5007, 0.563], ["Ga", 0.0001, 0.834, 0.5625], ["Ga", 0.0005, 0.3338, 0.5625], ["N", 0.0, 0.5, 0.5481], ["N", 0.1667, 0.8333, 0.5481], ["N", 0.0, 0.0, 0.5481], ["N", 0.1667, 0.3333, 0.5481], ["N", 0.3333, 0.6667, 0.5481], ["N", 0.3333, 0.1667, 0.5481], ["N", 0.5, 0.5, 0.5481], ["N", 0.6667, 0.8333, 0.5481], ["N", 0.5, 0.0, 0.5481], ["N", 0.6667, 0.3333, 0.5481], ["N", 0.8333, 0.6667, 0.5481], ["N", 0.8333, 0.1667, 0.5481], ["Ga", 0.0, 0.5, 0.5049], ["Ga", 0.1667, 0.8333, 0.5049], ["Ga", 0.0, 0.0, 0.5049], ["Ga", 0.1667, 0.3333, 0.5049], ["Ga", 0.3333, 0.6667, 0.5049], ["Ga", 0.3333, 0.1667, 0.5049], ["Ga", 0.5, 0.5, 0.5049], ["Ga", 0.6667, 0.8333, 0.5049], ["Ga", 0.5, 0.0, 0.5049], ["Ga", 0.6667, 0.3333, 0.5049], ["Ga", 0.8333, 0.6667, 0.5049], ["Ga", 0.8333, 0.1667, 0.5049], ["N", 0.1667, 0.6667, 0.4908], ["N", 0.3333, 1.0, 0.4908], ["N", 0.1667, 0.1667, 0.4908], ["N", 0.3333, 0.5, 0.4908], ["N", 0.5, 0.8333, 0.4908], ["N", 0.5, 0.3333, 0.4908], ["N", 0.6667, 0.6667, 0.4908], ["N", 0.8333, 1.0, 0.4908], ["N", 0.6667, 0.1667, 0.4908], ["N", 0.8333, 0.5, 0.4908], ["N", 0.0, 0.8333, 0.4908], ["N", 1.0, 0.3333, 0.4908], ["Ga", 0.1667, 0.6667, 0.4476], ["Ga", 0.3333, 1.0, 0.4476], ["Ga", 0.1667, 0.1667, 0.4476], ["Ga", 0.3333, 0.5, 0.4476], ["Ga", 0.5, 0.8333, 0.4476], ["Ga", 0.5, 0.3333, 0.4476], ["Ga", 0.6667, 0.6667, 0.4476], ["Ga", 0.8333, 1.0, 0.4476], ["Ga", 0.6667, 0.1667, 0.4476], ["Ga", 0.8333, 0.5, 0.4476], ["Ga", 0.0, 0.8333, 0.4476], ["Ga", 1.0, 0.3333, 0.4476], ["N", 0.0, 0.5, 0.4334], ["N", 0.1667, 0.8333, 0.4334], ["N", 0.0, 0.0, 0.4334], ["N", 0.1667, 0.3333, 0.4334], ["N", 0.3333, 0.6667, 0.4334], ["N", 0.3333, 0.1667, 0.4334], ["N", 0.5, 0.5, 0.4334], ["N", 0.6667, 0.8333, 0.4334], ["N", 0.5, 0.0, 0.4334], ["N", 0.6667, 0.3333, 0.4334], ["N", 0.8333, 0.6667, 0.4334], ["N", 0.8333, 0.1667, 0.4334], ["Ga", 0.0, 0.5, 0.3902], ["Ga", 0.1667, 0.8333, 0.3902], ["Ga", 0.0, 0.0, 0.3902], ["Ga", 0.1667, 0.3333, 0.3902], ["Ga", 0.3333, 0.6667, 0.3902], ["Ga", 0.3333, 0.1667, 0.3902], ["Ga", 0.5, 0.5, 0.3902], ["Ga", 0.6667, 0.8333, 0.3902], ["Ga", 0.5, 0.0, 0.3902], ["Ga", 0.6667, 0.3333, 0.3902], ["Ga", 0.8333, 0.6667, 0.3902], ["Ga", 0.8333, 0.1667, 0.3902], ["N", 0.1667, 0.6667, 0.3761], ["N", 0.3333, 1.0, 0.3761], ["N", 0.1667, 0.1667, 0.3761], ["N", 0.3333, 0.5, 0.3761], ["N", 0.5, 0.8333, 0.3761], ["N", 0.5, 0.3333, 0.3761], ["N", 0.6667, 0.6667, 0.3761], ["N", 0.8333, 1.0, 0.3761], ["N", 0.6667, 0.1667, 0.3761], ["N", 0.8333, 0.5, 0.3761], ["N", 0.0, 0.8333, 0.3761], ["N", 1.0, 0.3333, 0.3761], ["H", 0.3333, 1.0, 0.3535], ["H", 0.1667, 0.1667, 0.3535], ["H", 0.3333, 0.5, 0.3535], ["H", 0.5, 0.8333, 0.3535], ["H", 0.6667, 0.6667, 0.3535], ["H", 0.6667, 0.1667, 0.3535], ["H", 0.8333, 0.5, 0.3535], ["H", 0.0, 0.8333, 0.3535], ["H", 1.0, 0.3333, 0.3535], ["Ga", 0.9984, 0.4904, 0.9979], ["Ga", 0.1642, 0.8239, 0.0002], ["Ga", 0.0005, 0.9913, 0.0002], ["Ga", 0.1663, 0.3233, 0.9999], ["Ga", 0.335, 0.6599, 0.0002], ["Ga", 0.332, 0.159, 0.0023], ["Ga", 0.4975, 0.4918, 0.9998], ["Ga", 0.6646, 0.8285, 0.0026], ["Ga", 0.4962, 0.9922, 0.0012], ["Ga", 0.6663, 0.3284, 0.9998], ["Ga", 0.833, 0.6581, 0.9982], ["Ga", 0.8348, 0.16, 0.9987], ["N", 0.1647, 0.6549, 0.0135], ["N", 0.3298, 0.992, 0.0152], ["N", 0.1645, 0.1586, 0.0148], ["N", 0.3314, 0.492, 0.014], ["N", 0.4978, 0.8279, 0.0153], ["N", 0.5011, 0.3292, 0.0146], ["N", 0.6649, 0.6593, 0.0134], ["N", 0.8337, 0.995, 0.0144], ["N", 0.6673, 0.1603, 0.013], ["N", 0.8347, 0.492, 0.0139], ["N", 0.9979, 0.8242, 0.014], ["N", 0.0005, 0.3265, 0.013], ["Ga", 0.166, 0.6644, 0.0568], ["Ga", 0.3326, 0.9986, 0.0578], ["Ga", 0.1661, 0.1657, 0.0576], ["Ga", 0.3332, 0.4991, 0.0572], ["Ga", 0.4994, 0.8327, 0.0579], ["Ga", 0.5009, 0.3335, 0.0575], ["Ga", 0.6668, 0.6651, 0.057], ["Ga", 0.834, 0.0002, 0.0574], ["Ga", 0.6673, 0.1662, 0.0568], ["Ga", 0.8341, 0.4992, 0.0568], ["Ga", 0.9996, 0.8318, 0.057], ["Ga", 0.0001, 0.333, 0.0567], ["N", 0.0, 0.5, 0.0715], ["N", 0.1667, 0.8333, 0.0715], ["N", 0.0, 0.0, 0.0715], ["N", 0.1667, 0.3333, 0.0715], ["N", 0.3333, 0.6667, 0.0715], ["N", 0.3333, 0.1667, 0.0715], ["N", 0.5, 0.5, 0.0715], ["N", 0.6667, 0.8333, 0.0715], ["N", 0.5, 0.0, 0.0715], ["N", 0.6667, 0.3333, 0.0715], ["N", 0.8333, 0.6667, 0.0715], ["N", 0.8333, 0.1667, 0.0715], ["Ga", 0.0, 0.5, 0.1147], ["Ga", 0.1667, 0.8333, 0.1147], ["Ga", 0.0, 0.0, 0.1147], ["Ga", 0.1667, 0.3333, 0.1147], ["Ga", 0.3333, 0.6667, 0.1147], ["Ga", 0.3333, 0.1667, 0.1147], ["Ga", 0.5, 0.5, 0.1147], ["Ga", 0.6667, 0.8333, 0.1147], ["Ga", 0.5, 0.0, 0.1147], ["Ga", 0.6667, 0.3333, 0.1147], ["Ga", 0.8333, 0.6667, 0.1147], ["Ga", 0.8333, 0.1667, 0.1147], ["N", 0.1667, 0.6667, 0.1289], ["N", 0.3333, 1.0, 0.1289], ["N", 0.1667, 0.1667, 0.1289], ["N", 0.3333, 0.5, 0.1289], ["N", 0.5, 0.8333, 0.1289], ["N", 0.5, 0.3333, 0.1289], ["N", 0.6667, 0.6667, 0.1289], ["N", 0.8333, 1.0, 0.1289], ["N", 0.6667, 0.1667, 0.1289], ["N", 0.8333, 0.5, 0.1289], ["N", 0.0, 0.8333, 0.1289], ["N", 1.0, 0.3333, 0.1289], ["Ga", 0.1667, 0.6667, 0.1721], ["Ga", 0.3333, 1.0, 0.1721], ["Ga", 0.1667, 0.1667, 0.1721], ["Ga", 0.3333, 0.5, 0.1721], ["Ga", 0.5, 0.8333, 0.1721], ["Ga", 0.5, 0.3333, 0.1721], ["Ga", 0.6667, 0.6667, 0.1721], ["Ga", 0.8333, 1.0, 0.1721], ["Ga", 0.6667, 0.1667, 0.1721], ["Ga", 0.8333, 0.5, 0.1721], ["Ga", 0.0, 0.8333, 0.1721], ["Ga", 1.0, 0.3333, 0.1721], ["N", 0.0, 0.5, 0.1862], ["N", 0.1667, 0.8333, 0.1862], ["N", 0.0, 0.0, 0.1862], ["N", 0.1667, 0.3333, 0.1862], ["N", 0.3333, 0.6667, 0.1862], ["N", 0.3333, 0.1667, 0.1862], ["N", 0.5, 0.5, 0.1862], ["N", 0.6667, 0.8333, 0.1862], ["N", 0.5, 0.0, 0.1862], ["N", 0.6667, 0.3333, 0.1862], ["N", 0.8333, 0.6667, 0.1862], ["N", 0.8333, 0.1667, 0.1862], ["Ga", 0.0, 0.5, 0.2294], ["Ga", 0.1667, 0.8333, 0.2294], ["Ga", 0.0, 0.0, 0.2294], ["Ga", 0.1667, 0.3333, 0.2294], ["Ga", 0.3333, 0.6667, 0.2294], ["Ga", 0.3333, 0.1667, 0.2294], ["Ga", 0.5, 0.5, 0.2294], ["Ga", 0.6667, 0.8333, 0.2294], ["Ga", 0.5, 0.0, 0.2294], ["Ga", 0.6667, 0.3333, 0.2294], ["Ga", 0.8333, 0.6667, 0.2294], ["Ga", 0.8333, 0.1667, 0.2294], ["N", 0.1667, 0.6667, 0.2436], ["N", 0.3333, 1.0, 0.2436], ["N", 0.1667, 0.1667, 0.2436], ["N", 0.3333, 0.5, 0.2436], ["N", 0.5, 0.8333, 0.2436], ["N", 0.5, 0.3333, 0.2436], ["N", 0.6667, 0.6667, 0.2436], ["N", 0.8333, 1.0, 0.2436], ["N", 0.6667, 0.1667, 0.2436], ["N", 0.8333, 0.5, 0.2436], ["N", 0.0, 0.8333, 0.2436], ["N", 1.0, 0.3333, 0.2436], ["H", 0.3333, 1.0, 0.2661], ["H", 0.1667, 0.1667, 0.2661], ["H", 0.3333, 0.5, 0.2661], ["H", 0.5, 0.8333, 0.2661], ["H", 0.6667, 0.6667, 0.2661], ["H", 0.6667, 0.1667, 0.2661], ["H", 0.8333, 0.5, 0.2661], ["H", 0.0, 0.8333, 0.2661], ["H", 1.0, 0.3333, 0.2661], ["O", 0.16, 0.8546, 0.6594], ["Zr", 0.1841, 0.2052, 0.6878], ["O", 0.397, 0.975, 0.908], ["O", 0.8331, 0.4965, 0.9041], ["O", 0.7918, 0.2069, 0.8428], ["O", 0.3025, 0.2596, 0.7515], ["O", 0.9878, 0.9739, 0.9598], ["O", 0.8029, 0.3024, 0.7087], ["O", 0.5317, 0.6874, 0.7054], ["O", 0.6285, 0.7546, 0.856], ["O", 0.6771, 0.49, 0.7657], ["O", 0.4159, 0.2739, 0.9132], ["O", 0.7714, 0.3427, 0.7948], ["Zr", 0.4961, 0.1515, 0.9345], ["O", 0.4505, 0.7182, 0.8042], ["Zr", 0.6645, 0.7656, 0.8083], ["O", 0.5046, 0.0706, 0.82], ["Zr", 0.1995, 0.0421, 0.7552], ["Zr", 0.1335, 0.6905, 0.7382], ["O", 0.8514, 0.882, 0.724], ["O", 0.4653, 0.4791, 0.9576], ["O", 0.0573, 0.2824, 0.8431], ["O", 0.8747, 0.7147, 0.8684], ["O", 0.9933, 0.5045, 0.6593], ["Zr", 0.3205, 0.539, 0.7002], ["Zr", 0.9575, 0.3786, 0.8166], ["Zr", 0.4559, 0.7404, 0.7573], ["O", 0.4717, 0.9866, 0.9606], ["O", 0.6542, 0.8157, 0.6611], ["O", 0.8194, 0.6203, 0.9593], ["O", 0.1271, 0.5299, 0.7139], ["Al", 0.3289, 0.3118, 0.943], ["Al", 0.1468, 0.4228, 0.8705], ["O", 0.0527, 0.1092, 0.7665], ["O", 0.1242, 0.487, 0.7911], ["Al", 0.6696, 0.6707, 0.6815], ["O", 0.2715, 0.7476, 0.7739], ["O", 0.5501, 0.5417, 0.8183], ["Zr", 0.2522, 0.6811, 0.8167], ["O", 0.6293, 0.2967, 0.6612], ["Al", 0.8229, 0.4798, 0.9434], ["O", 0.8294, 0.1938, 0.6607], ["Zr", 0.4637, 0.4359, 0.7685], ["O", 0.1734, 0.3075, 0.9585], ["Al", 0.6724, 0.1734, 0.678], ["O", 0.9319, 0.5495, 0.7523], ["O", 0.6016, 0.3443, 0.8588], ["Zr", 0.7605, 0.3154, 0.8773], ["Zr", 0.6926, 0.4609, 0.8152], ["O", 0.1064, 0.5369, 0.8477], ["Zr", 0.8424, 0.9704, 0.937], ["O", 0.9754, 0.3822, 0.8907], ["Zr", 0.8521, 0.0093, 0.7544], ["O", 0.7352, 0.9762, 0.8224], ["O", 0.5944, 0.666, 0.7657], ["Zr", 0.0189, 0.8652, 0.6821], ["O", 0.3593, 0.7591, 0.7191], ["O", 0.157, 0.3594, 0.6631], ["O", 0.3479, 0.179, 0.9622], ["O", 0.8631, 0.151, 0.9575], ["Al", 0.4819, 0.3719, 0.8812], ["O", 0.349, 0.6736, 0.6622], ["O", 0.969, 0.4518, 0.9555], ["O", 0.5629, 0.509, 0.6605], ["Zr", 0.985, 0.3683, 0.6863], ["Zr", 0.6712, 0.1039, 0.7999], ["O", 0.3299, 0.5186, 0.7474], ["Al", 0.7169, 0.6966, 0.8804], ["O", 0.5446, 0.2712, 0.7163], ["O", 0.5887, 0.0374, 0.7071], ["O", 0.1783, 0.7993, 0.9609], ["O", 0.1739, 0.7424, 0.8964], ["O", 0.4437, 0.7288, 0.9055], ["Zr", 0.1379, 0.3214, 0.7641], ["O", 0.6596, 0.1909, 0.9089], ["O", 0.972, 0.9737, 0.8395], ["Zr", 0.8983, 0.0886, 0.8535], ["O", 0.333, 0.9867, 0.7405], ["Zr", 0.7449, 0.3652, 0.7463], ["O", 0.3472, 0.2105, 0.6614], ["O", 0.1378, 0.0359, 0.7115], ["O", 0.3302, 0.5424, 0.8541], ["O", 0.7352, 0.793, 0.9122], ["Zr", 0.9938, 0.6301, 0.8722], ["Al", 0.5016, 0.1, 0.7299], ["Zr", 0.3731, 0.1445, 0.8284], ["O", 0.8445, 0.8698, 0.7822], ["O", 0.8371, 0.728, 0.6602], ["O", 0.8131, 0.673, 0.8094], ["O", 0.3724, 0.3866, 0.6994], ["Al", 0.457, 0.7157, 0.8669], ["O", 0.3543, 0.3076, 0.853], ["Al", 0.3744, 0.4436, 0.8304], ["O", 0.3701, 0.6755, 0.9595], ["Zr", 0.8328, 0.7013, 0.7474], ["O", 0.0482, 0.8298, 0.7683], ["O", 0.8602, 0.4758, 0.8419], ["Zr", 0.3164, 0.8025, 0.9354], ["Zr", 0.0181, 0.3121, 0.9293], ["O", 0.5646, 0.5456, 0.8946], ["O", 0.2915, 0.3852, 0.797], ["O", 0.213, 0.0373, 0.8015], ["Zr", 0.5067, 0.8479, 0.683], ["O", 0.0366, 0.0459, 0.66], ["O", 0.1963, 0.3802, 0.905], ["Zr", 0.5385, 0.6646, 0.934], ["O", 0.9124, 0.2221, 0.781], ["O", 0.08, 0.2728, 0.7184], ["Al", 0.5062, 0.3412, 0.6813], ["O", 0.4953, 0.3078, 0.7985], ["O", 0.6667, 0.3251, 0.9582], ["Al", 0.3047, 0.8913, 0.8754], ["O", 0.7245, 0.6047, 0.7123], ["O", 0.0185, 0.7506, 0.716], ["O", 0.1103, 0.7545, 0.8315], ["O", 0.2758, 0.0157, 0.8606], ["O", 0.6399, 0.9334, 0.768], ["O", 0.6614, 0.8319, 0.9614], ["O", 0.6195, 0.1616, 0.7596], ["Zr", 0.016, 0.8542, 0.8131], ["O", 0.5427, 0.0127, 0.6558], ["O", 0.9137, 0.1046, 0.9005], ["O", 0.3757, 0.8081, 0.8532]]}, "structure_after_r2scan": {"lattice_angstrom": [[9.567, 5.524, 0.0], [-9.567, 5.524, 0.0], [0.0, 0.0, 45.281]], "sites_fractional": [["Ga", 0.9993, 0.5083, 0.6191], ["Ga", 0.1692, 0.8408, 0.6197], ["Ga", 0.0051, 0.0128, 0.619], ["Ga", 0.1675, 0.3437, 0.6203], ["Ga", 0.3345, 0.6715, 0.6206], ["Ga", 0.3369, 0.1754, 0.6207], ["Ga", 0.5088, 0.5061, 0.6201], ["Ga", 0.6678, 0.8383, 0.6199], ["Ga", 0.5048, 0.0076, 0.6165], ["Ga", 0.6655, 0.3371, 0.6207], ["Ga", 0.834, 0.6786, 0.6206], ["Ga", 0.8341, 0.1744, 0.6199], ["N", 0.1697, 0.6735, 0.6059], ["N", 0.3359, 0.0084, 0.6058], ["N", 0.1721, 0.1787, 0.6056], ["N", 0.3387, 0.5061, 0.6072], ["N", 0.5002, 0.8359, 0.605], ["N", 0.5021, 0.3384, 0.6052], ["N", 0.6683, 0.6741, 0.6049], ["N", 0.8343, 0.0068, 0.6065], ["N", 0.6716, 0.1765, 0.6042], ["N", 0.8305, 0.5081, 0.6067], ["N", 0.0022, 0.8425, 0.6054], ["N", 0.0014, 0.3402, 0.6054], ["Ga", 0.1675, 0.6677, 0.5626], ["Ga", 0.3332, 0.0014, 0.5625], ["Ga", 0.168, 0.1687, 0.5626], ["Ga", 0.3344, 0.5007, 0.5631], ["Ga", 0.5, 0.8328, 0.5623], ["Ga", 0.5004, 0.3337, 0.5625], ["Ga", 0.667, 0.6675, 0.5623], ["Ga", 0.8332, 0.0007, 0.5628], ["Ga", 0.6681, 0.1688, 0.5619], ["Ga", 0.8321, 0.5009, 0.563], ["Ga", 0.9999, 0.8341, 0.5625], ["Ga", 0.0002, 0.3338, 0.5625], ["N", 0.0, 0.5, 0.5481], ["N", 0.1667, 0.8333, 0.5481], ["N", 0.0, 0.0, 0.5481], ["N", 0.1667, 0.3333, 0.5481], ["N", 0.3333, 0.6667, 0.5481], ["N", 0.3333, 0.1667, 0.5481], ["N", 0.5, 0.5, 0.5481], ["N", 0.6667, 0.8333, 0.5481], ["N", 0.5, 0.0, 0.5481], ["N", 0.6667, 0.3333, 0.5481], ["N", 0.8333, 0.6667, 0.5481], ["N", 0.8333, 0.1667, 0.5481], ["Ga", 0.0, 0.5, 0.5049], ["Ga", 0.1667, 0.8333, 0.5049], ["Ga", 0.0, 0.0, 0.5049], ["Ga", 0.1667, 0.3333, 0.5049], ["Ga", 0.3333, 0.6667, 0.5049], ["Ga", 0.3333, 0.1667, 0.5049], ["Ga", 0.5, 0.5, 0.5049], ["Ga", 0.6667, 0.8333, 0.5049], ["Ga", 0.5, 0.0, 0.5049], ["Ga", 0.6667, 0.3333, 0.5049], ["Ga", 0.8333, 0.6667, 0.5049], ["Ga", 0.8333, 0.1667, 0.5049], ["N", 0.1667, 0.6667, 0.4908], ["N", 0.3333, 1.0, 0.4908], ["N", 0.1667, 0.1667, 0.4908], ["N", 0.3333, 0.5, 0.4908], ["N", 0.5, 0.8333, 0.4908], ["N", 0.5, 0.3333, 0.4908], ["N", 0.6667, 0.6667, 0.4908], ["N", 0.8333, 1.0, 0.4908], ["N", 0.6667, 0.1667, 0.4908], ["N", 0.8333, 0.5, 0.4908], ["N", 0.0, 0.8333, 0.4908], ["N", 1.0, 0.3333, 0.4908], ["Ga", 0.1667, 0.6667, 0.4476], ["Ga", 0.3333, 1.0, 0.4476], ["Ga", 0.1667, 0.1667, 0.4476], ["Ga", 0.3333, 0.5, 0.4476], ["Ga", 0.5, 0.8333, 0.4476], ["Ga", 0.5, 0.3333, 0.4476], ["Ga", 0.6667, 0.6667, 0.4476], ["Ga", 0.8333, 1.0, 0.4476], ["Ga", 0.6667, 0.1667, 0.4476], ["Ga", 0.8333, 0.5, 0.4476], ["Ga", 0.0, 0.8333, 0.4476], ["Ga", 1.0, 0.3333, 0.4476], ["N", 0.0, 0.5, 0.4334], ["N", 0.1667, 0.8333, 0.4334], ["N", 0.0, 0.0, 0.4334], ["N", 0.1667, 0.3333, 0.4334], ["N", 0.3333, 0.6667, 0.4334], ["N", 0.3333, 0.1667, 0.4334], ["N", 0.5, 0.5, 0.4334], ["N", 0.6667, 0.8333, 0.4334], ["N", 0.5, 0.0, 0.4334], ["N", 0.6667, 0.3333, 0.4334], ["N", 0.8333, 0.6667, 0.4334], ["N", 0.8333, 0.1667, 0.4334], ["Ga", 0.0, 0.5, 0.3902], ["Ga", 0.1667, 0.8333, 0.3902], ["Ga", 0.0, 0.0, 0.3902], ["Ga", 0.1667, 0.3333, 0.3902], ["Ga", 0.3333, 0.6667, 0.3902], ["Ga", 0.3333, 0.1667, 0.3902], ["Ga", 0.5, 0.5, 0.3902], ["Ga", 0.6667, 0.8333, 0.3902], ["Ga", 0.5, 0.0, 0.3902], ["Ga", 0.6667, 0.3333, 0.3902], ["Ga", 0.8333, 0.6667, 0.3902], ["Ga", 0.8333, 0.1667, 0.3902], ["N", 0.1667, 0.6667, 0.3761], ["N", 0.3333, 1.0, 0.3761], ["N", 0.1667, 0.1667, 0.3761], ["N", 0.3333, 0.5, 0.3761], ["N", 0.5, 0.8333, 0.3761], ["N", 0.5, 0.3333, 0.3761], ["N", 0.6667, 0.6667, 0.3761], ["N", 0.8333, 1.0, 0.3761], ["N", 0.6667, 0.1667, 0.3761], ["N", 0.8333, 0.5, 0.3761], ["N", 0.0, 0.8333, 0.3761], ["N", 1.0, 0.3333, 0.3761], ["H", 0.3333, 1.0, 0.3535], ["H", 0.1667, 0.1667, 0.3535], ["H", 0.3333, 0.5, 0.3535], ["H", 0.5, 0.8333, 0.3535], ["H", 0.6667, 0.6667, 0.3535], ["H", 0.6667, 0.1667, 0.3535], ["H", 0.8333, 0.5, 0.3535], ["H", 0.0, 0.8333, 0.3535], ["H", 1.0, 0.3333, 0.3535], ["Ga", 0.9971, 0.4903, 0.9977], ["Ga", 0.163, 0.8239, 0.0], ["Ga", 0.9994, 0.991, 0.9999], ["Ga", 0.1653, 0.3235, 0.9996], ["Ga", 0.3337, 0.6602, 0.0001], ["Ga", 0.3308, 0.159, 0.0023], ["Ga", 0.4969, 0.4923, 0.9997], ["Ga", 0.6636, 0.8288, 0.0025], ["Ga", 0.495, 0.9921, 0.0008], ["Ga", 0.665, 0.3281, 0.9996], ["Ga", 0.8319, 0.6582, 0.998], ["Ga", 0.834, 0.1599, 0.9986], ["N", 0.1637, 0.6551, 0.0134], ["N", 0.329, 0.9921, 0.015], ["N", 0.1634, 0.1587, 0.0147], ["N", 0.3308, 0.4923, 0.0139], ["N", 0.4968, 0.8283, 0.0152], ["N", 0.5004, 0.3296, 0.0145], ["N", 0.6641, 0.6595, 0.0133], ["N", 0.8332, 0.9952, 0.0143], ["N", 0.6663, 0.1602, 0.0128], ["N", 0.8336, 0.4918, 0.0138], ["N", 0.997, 0.8241, 0.0139], ["N", 0.9999, 0.3267, 0.0129], ["Ga", 0.1658, 0.6645, 0.0568], ["Ga", 0.3325, 0.9986, 0.0577], ["Ga", 0.1658, 0.1657, 0.0575], ["Ga", 0.333, 0.499, 0.0571], ["Ga", 0.4993, 0.8329, 0.0578], ["Ga", 0.5008, 0.3336, 0.0574], ["Ga", 0.6667, 0.6651, 0.0569], ["Ga", 0.8339, 0.0002, 0.0573], ["Ga", 0.6671, 0.1661, 0.0567], ["Ga", 0.8339, 0.4993, 0.0567], ["Ga", 0.9994, 0.8319, 0.0569], ["Ga", 0.0001, 0.3331, 0.0566], ["N", 0.0, 0.5, 0.0715], ["N", 0.1667, 0.8333, 0.0715], ["N", 0.0, 0.0, 0.0715], ["N", 0.1667, 0.3333, 0.0715], ["N", 0.3333, 0.6667, 0.0715], ["N", 0.3333, 0.1667, 0.0715], ["N", 0.5, 0.5, 0.0715], ["N", 0.6667, 0.8333, 0.0715], ["N", 0.5, 0.0, 0.0715], ["N", 0.6667, 0.3333, 0.0715], ["N", 0.8333, 0.6667, 0.0715], ["N", 0.8333, 0.1667, 0.0715], ["Ga", 0.0, 0.5, 0.1147], ["Ga", 0.1667, 0.8333, 0.1147], ["Ga", 0.0, 0.0, 0.1147], ["Ga", 0.1667, 0.3333, 0.1147], ["Ga", 0.3333, 0.6667, 0.1147], ["Ga", 0.3333, 0.1667, 0.1147], ["Ga", 0.5, 0.5, 0.1147], ["Ga", 0.6667, 0.8333, 0.1147], ["Ga", 0.5, 0.0, 0.1147], ["Ga", 0.6667, 0.3333, 0.1147], ["Ga", 0.8333, 0.6667, 0.1147], ["Ga", 0.8333, 0.1667, 0.1147], ["N", 0.1667, 0.6667, 0.1289], ["N", 0.3333, 1.0, 0.1289], ["N", 0.1667, 0.1667, 0.1289], ["N", 0.3333, 0.5, 0.1289], ["N", 0.5, 0.8333, 0.1289], ["N", 0.5, 0.3333, 0.1289], ["N", 0.6667, 0.6667, 0.1289], ["N", 0.8333, 1.0, 0.1289], ["N", 0.6667, 0.1667, 0.1289], ["N", 0.8333, 0.5, 0.1289], ["N", 0.0, 0.8333, 0.1289], ["N", 1.0, 0.3333, 0.1289], ["Ga", 0.1667, 0.6667, 0.1721], ["Ga", 0.3333, 1.0, 0.1721], ["Ga", 0.1667, 0.1667, 0.1721], ["Ga", 0.3333, 0.5, 0.1721], ["Ga", 0.5, 0.8333, 0.1721], ["Ga", 0.5, 0.3333, 0.1721], ["Ga", 0.6667, 0.6667, 0.1721], ["Ga", 0.8333, 1.0, 0.1721], ["Ga", 0.6667, 0.1667, 0.1721], ["Ga", 0.8333, 0.5, 0.1721], ["Ga", 0.0, 0.8333, 0.1721], ["Ga", 1.0, 0.3333, 0.1721], ["N", 0.0, 0.5, 0.1862], ["N", 0.1667, 0.8333, 0.1862], ["N", 0.0, 0.0, 0.1862], ["N", 0.1667, 0.3333, 0.1862], ["N", 0.3333, 0.6667, 0.1862], ["N", 0.3333, 0.1667, 0.1862], ["N", 0.5, 0.5, 0.1862], ["N", 0.6667, 0.8333, 0.1862], ["N", 0.5, 0.0, 0.1862], ["N", 0.6667, 0.3333, 0.1862], ["N", 0.8333, 0.6667, 0.1862], ["N", 0.8333, 0.1667, 0.1862], ["Ga", 0.0, 0.5, 0.2294], ["Ga", 0.1667, 0.8333, 0.2294], ["Ga", 0.0, 0.0, 0.2294], ["Ga", 0.1667, 0.3333, 0.2294], ["Ga", 0.3333, 0.6667, 0.2294], ["Ga", 0.3333, 0.1667, 0.2294], ["Ga", 0.5, 0.5, 0.2294], ["Ga", 0.6667, 0.8333, 0.2294], ["Ga", 0.5, 0.0, 0.2294], ["Ga", 0.6667, 0.3333, 0.2294], ["Ga", 0.8333, 0.6667, 0.2294], ["Ga", 0.8333, 0.1667, 0.2294], ["N", 0.1667, 0.6667, 0.2436], ["N", 0.3333, 1.0, 0.2436], ["N", 0.1667, 0.1667, 0.2436], ["N", 0.3333, 0.5, 0.2436], ["N", 0.5, 0.8333, 0.2436], ["N", 0.5, 0.3333, 0.2436], ["N", 0.6667, 0.6667, 0.2436], ["N", 0.8333, 1.0, 0.2436], ["N", 0.6667, 0.1667, 0.2436], ["N", 0.8333, 0.5, 0.2436], ["N", 0.0, 0.8333, 0.2436], ["N", 1.0, 0.3333, 0.2436], ["H", 0.3333, 1.0, 0.2661], ["H", 0.1667, 0.1667, 0.2661], ["H", 0.3333, 0.5, 0.2661], ["H", 0.5, 0.8333, 0.2661], ["H", 0.6667, 0.6667, 0.2661], ["H", 0.6667, 0.1667, 0.2661], ["H", 0.8333, 0.5, 0.2661], ["H", 0.0, 0.8333, 0.2661], ["H", 1.0, 0.3333, 0.2661], ["O", 0.1576, 0.8583, 0.6594], ["Zr", 0.1861, 0.2121, 0.6873], ["O", 0.3893, 0.9763, 0.9077], ["O", 0.8272, 0.4933, 0.9042], ["O", 0.7882, 0.2079, 0.8426], ["O", 0.2992, 0.2623, 0.7507], ["O", 0.9847, 0.9728, 0.9596], ["O", 0.8012, 0.304, 0.7089], ["O", 0.5261, 0.6879, 0.7051], ["O", 0.6217, 0.7571, 0.8559], ["O", 0.6775, 0.4978, 0.7663], ["O", 0.4121, 0.2746, 0.913], ["O", 0.7698, 0.3481, 0.7945], ["Zr", 0.4923, 0.151, 0.9342], ["O", 0.4444, 0.7207, 0.8048], ["Zr", 0.6599, 0.7654, 0.8083], ["O", 0.5032, 0.0765, 0.8197], ["Zr", 0.1958, 0.0474, 0.7547], ["Zr", 0.1316, 0.6985, 0.7374], ["O", 0.8428, 0.8821, 0.7229], ["O", 0.464, 0.4803, 0.9575], ["O", 0.0533, 0.2829, 0.8431], ["O", 0.8706, 0.7192, 0.8709], ["O", 0.9885, 0.5052, 0.6588], ["Zr", 0.3147, 0.5407, 0.7007], ["Zr", 0.9521, 0.3797, 0.8168], ["Zr", 0.4488, 0.7412, 0.7581], ["O", 0.4687, 0.9866, 0.9602], ["O", 0.6493, 0.817, 0.6609], ["O", 0.8174, 0.6201, 0.9591], ["O", 0.1228, 0.5395, 0.7129], ["Al", 0.3278, 0.3121, 0.9432], ["Al", 0.1404, 0.4241, 0.8702], ["O", 0.0459, 0.1113, 0.7648], ["O", 0.1187, 0.4869, 0.7913], ["Al", 0.6646, 0.673, 0.6813], ["O", 0.2634, 0.7465, 0.774], ["O", 0.5441, 0.5422, 0.8184], ["Zr", 0.2453, 0.682, 0.8168], ["O", 0.6284, 0.2991, 0.6613], ["Al", 0.8197, 0.479, 0.9434], ["O", 0.8276, 0.1957, 0.6607], ["Zr", 0.4606, 0.4377, 0.7681], ["O", 0.1714, 0.307, 0.9581], ["Al", 0.6703, 0.1745, 0.6779], ["O", 0.9276, 0.5552, 0.7509], ["O", 0.5942, 0.3424, 0.8588], ["Zr", 0.7534, 0.3139, 0.8771], ["Zr", 0.6889, 0.4645, 0.8152], ["O", 0.0993, 0.5374, 0.8479], ["Zr", 0.8395, 0.9709, 0.9369], ["O", 0.9684, 0.3785, 0.8906], ["Zr", 0.8438, 0.0055, 0.7543], ["O", 0.7337, 0.9778, 0.8216], ["O", 0.5841, 0.6658, 0.7663], ["Zr", 0.0167, 0.8719, 0.6813], ["O", 0.3559, 0.7618, 0.7194], ["O", 0.1537, 0.3609, 0.6623], ["O", 0.3458, 0.1792, 0.9622], ["O", 0.8602, 0.1508, 0.9575], ["Al", 0.4768, 0.3735, 0.881], ["O", 0.3449, 0.6772, 0.6622], ["O", 0.9658, 0.4512, 0.9554], ["O", 0.5627, 0.5123, 0.6598], ["Zr", 0.9828, 0.372, 0.6861], ["Zr", 0.6685, 0.1063, 0.7995], ["O", 0.3239, 0.5215, 0.7474], ["Al", 0.71, 0.6997, 0.8804], ["O", 0.543, 0.2771, 0.7165], ["O", 0.5841, 0.0414, 0.7071], ["O", 0.1732, 0.7998, 0.9606], ["O", 0.1685, 0.7433, 0.8962], ["O", 0.4362, 0.7288, 0.9052], ["Zr", 0.1339, 0.3253, 0.764], ["O", 0.654, 0.1873, 0.9083], ["O", 0.9697, 0.977, 0.8387], ["Zr", 0.895, 0.0888, 0.8535], ["O", 0.3271, 0.9893, 0.7393], ["Zr", 0.7414, 0.3691, 0.746], ["O", 0.3475, 0.2151, 0.6613], ["O", 0.1327, 0.0414, 0.7111], ["O", 0.3235, 0.5447, 0.8534], ["O", 0.7245, 0.7969, 0.9118], ["Zr", 0.9861, 0.6319, 0.8727], ["Al", 0.4976, 0.1041, 0.7299], ["Zr", 0.3701, 0.1486, 0.8283], ["O", 0.8381, 0.8637, 0.781], ["O", 0.8342, 0.7331, 0.6601], ["O", 0.8073, 0.6771, 0.8125], ["O", 0.3735, 0.3927, 0.6988], ["Al", 0.4501, 0.7174, 0.8667], ["O", 0.3503, 0.3104, 0.8527], ["Al", 0.3684, 0.4455, 0.8301], ["O", 0.3652, 0.6761, 0.9594], ["Zr", 0.8322, 0.7028, 0.7454], ["O", 0.0469, 0.8336, 0.7678], ["O", 0.8537, 0.4768, 0.8424], ["Zr", 0.3108, 0.8029, 0.935], ["Zr", 0.0152, 0.3122, 0.9289], ["O", 0.5585, 0.5472, 0.8943], ["O", 0.2875, 0.3855, 0.7966], ["O", 0.2101, 0.0426, 0.8009], ["Zr", 0.5032, 0.8495, 0.6836], ["O", 0.0368, 0.0515, 0.6594], ["O", 0.1939, 0.3874, 0.9048], ["Zr", 0.5316, 0.6661, 0.934], ["O", 0.9071, 0.2234, 0.781], ["O", 0.0918, 0.2923, 0.7175], ["Al", 0.5072, 0.3474, 0.6812], ["O", 0.4922, 0.3106, 0.7979], ["O", 0.6642, 0.3243, 0.958], ["Al", 0.2978, 0.8926, 0.8751], ["O", 0.716, 0.6013, 0.7116], ["O", 0.0115, 0.7555, 0.7154], ["O", 0.1031, 0.7549, 0.8313], ["O", 0.2699, 0.0165, 0.8597], ["O", 0.6338, 0.9349, 0.7678], ["O", 0.6582, 0.832, 0.9615], ["O", 0.615, 0.1657, 0.7596], ["Zr", 0.0136, 0.8574, 0.8124], ["O", 0.5406, 0.0134, 0.6557], ["O", 0.9135, 0.1063, 0.9007], ["O", 0.3695, 0.8103, 0.8531]]}, "definitions": "The barrier for holes is the channel's valence edge less the insulator's, and that for electrons is the insulator's conduction edge less the channel's. By our own rule, the glass's valence edge passes over one filled level for every 20 anions, which in oxides usually puts it 0.2 to 0.7 eV under the highest, and with nitrogen can put it further. Its conduction edge passes over up to as many empty levels that are spread over fewer than ten atoms.", "notes_on_the_results": {"known_limit": "Against 12 measured cases on GaN and SiC, ten of this method's conduction edges were within about 0.8 eV, as often high as low. MgO's was about 3 eV too low, and that of an oxide of Al and Ti 1.5 eV too high. So a change in the barrier for electrons between insulators was no better than predicting none. "}, "run_times": ["r²SCAN and HSE06 on the channel's crystal (4 atoms): 11 s on 16 vCPUs (Intel Xeon).", "melt, quench and vibrations of the glass with PET-MAD, 6 runs (114 atoms): 1,701 to 1,749 s each on 4 vCPUs (AMD EPYC).", "r²SCAN relaxation of the glass in the DFT code, 6 runs (114 atoms): 88 to 669 s each on 16 vCPUs (AMD EPYC).", "levels of the glass in the DFT code, once with HSE06 and twice with dielectric-dependent PBE0, 6 runs (114 atoms): 209 to 320 s each on 16 vCPUs (AMD EPYC).", "melt and quench of the insulator on the channel with PET-MAD, 10 runs (291 atoms): 603 to 2,010 s each on 16 vCPUs (AMD EPYC, Intel Xeon).", "r²SCAN relaxation of the stack in the DFT code, 10 runs (381 atoms): 273 to 712 s each on 16 vCPUs (AMD EPYC)."]}